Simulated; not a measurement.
{"formula": "KBiPo2", "space_group": "R-3m", "property": "band gap", "method": {"name": "HSE06, without phonons or spin–orbit coupling, but for the values that name the coupling", "program": "dft", "known_error": "In our tests on 56 compounds of Tl, Pb or Bi, HSE06 without spin–orbit coupling missed the measured gap by 0.5 eV on average, and was usually too wide."}, "notes": ["HSE06's band edges were sought on its k-mesh, at points where the ground state's bands lie at or near their edges, and where its own levels pointed to a narrower gap. So a place that symmetry doesn't fix is usually taken from those bands, and is only rough.", "The change that spin–orbit coupling makes to the gap is from HSE06 made self-consistent with it.", "In our tests on 16 gaps under 4 eV, HSE06 with the coupling was 0.2 eV narrower than measured on average, and it can be 1 eV narrower in an ionic crystal.", "Coordinates of k are in the reciprocal axes of the conventional cell.", "The remaining notes are on the crystal's structure and ground state.", "Nearly all the compounds of Po from which the hull is built are copies of like elements' compounds, so a missing competing phase is likelier than usual."], "caution": "Some of these results are doubtful; see the notes after them.", "values": {"band_gap_eV": 0.92, "gap_type": "indirect", "valence_top_at": "near k = (0.1, 0.08, 0.33)", "conduction_bottom_at": "zone-boundary point k = (0, 0, 1.5)", "least_direct_gap_eV": 1.02, "least_direct_gap_at": "zone-boundary point k = (0, 0, 1.5)", "band_gap_with_spin_orbit_eV": 0.0}, "structure": {"cell": {"a": 4.631, "c": 25.157}, "sites": [["K", "3a", 0, 0, 0], ["Bi", "3b", 0, 0, 0.5], ["Po", "6c", 0, 0, 0.2387]], "relaxed_in": "r²SCAN+rVV10", "starting_structure": "a guess, made by putting other elements into another crystal's structure, with its cell estimated from like compounds, by learned potentials and a fit to DFT's volumes"}, "ground_state": {"method": "r²SCAN+rVV10", "program": "dft", "energy_above_hull_meV_per_atom": 0, "band_gap_eV": 0.77, "band_gap_with_spin_orbit_eV": 0.0, "magnetic_order": "none"}, "notes_on_the_results": {"notes": ["With the coupling, any gap is under 0.05 eV.", "The remaining notes are on the crystal's structure and ground state.", "Spin–orbit coupling takes the ground state's density of states at the Fermi level from 0.00 to 0.08 per eV per atom."]}, "run_times": {"this_property": ["HSE06 single point with band energies (4 atoms, 108 k-points, bands at 4 k-points): 30 s on 16 vCPUs (Intel Xeon).", "HSE06+SOC single point with band energies (4 atoms, 108 k-points, bands at 2 k-points): 5.2 min on 16 vCPUs (Intel Xeon).", "Together these used 91 vCPU-minutes."]}}